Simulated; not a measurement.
{"property": "core-level binding energies and their shifts (XPS)", "surface": "amorphous SiO₂ with 4.1 OH per nm²", "species": "NH (imidogen), after a reaction on the surface. It has become NH2 (with H from the slab, bonded to the surface's O). Within the slab 1 O–H bond opened.", "structure_from": "r²SCAN+rVV10 in our DFT code relaxed it, after a search with a learned potential. That search was for the whole adsorbate and met this product on the way, so other products may lie lower, and the barrier to it wasn't calculated. In that functional it lies at -1.95 eV from the clean slab and the free adsorbate.", "series": ["Core levels of the products of the adsorption of NHx on amorphous SiO₂ with 4.1 OH per nm², changing the number of H", "Core levels of the products of the adsorption of NH on hydroxylated amorphous oxides, changing the oxide", "Core levels of the products of the adsorption of NH on hydroxylated SiO₂, changing its form and face", "Core levels of the products of the adsorption of NH on the metals, nitrides and oxides that meet in selective deposition, changing the surface"], "slab": "The slab was cut from a glass that the learned potential PET-MAD-S 1.6 quenched from the melt, and that r²SCAN+rVV10 relaxed to zero stress. Its lower part is held, and the cut bonds there are capped with H or OH. That potential chose which silanols to condense, and annealed the top, and r²SCAN+rVV10 then chose among several forms. Here its cell has 60 O, 29 Si, 13 H and N in all, on 1.45 nm², which makes 0.69 of the added species per nm². This is one patch of 1.5 nm² of one glass, whose sites differ from each other and from other patches'. It has strained small rings, and hollows about 5 Å deep. The clean face is metastable, as a rearranged form of a slab of 101 atoms lies about 1.6 eV lower in r²SCAN+rVV10.", "definition": "A binding energy is the energy that takes one electron out of that atom's core shell, with the other electrons relaxed and the nuclei held, as in the main line of an X-ray photoelectron spectrum (XPS). It counts from the clean face's vacuum level, with the substrate's own lines held where they are on the clean face, as spectra are aligned in practice. A measured spectrum counts from the sample's Fermi level, and so lies several eV lower, so it's the distances between the lines here, the substrate's included, that compare with one. A shift is this line less the other, so that a positive one is a higher binding energy. Its initial-state part is the change in the depth of the shell's Kohn–Sham level without a hole, and its final-state part is the rest, which is negative where the hole is better screened. Satellites, multiplets and vibrations are left out.", "method": "Plane-wave PAW DFT in VASP 6.6.1, in r²SCAN, HSE06 and PBEsol, all on that one structure, with a cutoff of 450 eV, real-space projectors, Gaussian smearing of 0.05 eV, the Γ point, and the Coulomb kernel cut off across the vacuum. The PAW files are O, Si_GW, H and N_GW. Each energy is the difference of two self-consistent total energies, with and without the hole (ΔSCF). The hole is spherical and has no spin, and the rest of the core is frozen. The runs have no spin. The electron leaves the slab. Our own classical correction turns the thin slab, with a hole in every cell, into a thick solid with one hole. It treats the hole as a charge in a layered dielectric (after Komsa and Pasquarello, Phys. Rev. Lett. 110, 095505, 2013), whose permittivity is the slab's own answer to a field in r²SCAN. With a hole the bands' fillings are held, with few or no empty bands, so VASP's warnings of too few bands and of their order are expected. The energy is minimised until a step gains under 3 meV, or for at most 16 steps (twice, if those still gain over 30), in PBEsol from the ground state's orbitals, and then in each other functional from the last one's. That aims at the state which grows out of the ground state, though where the hole pulls an empty level down, electrons can drift into it. Charges are Bader's, from critic2, and count the hole's own. They're only a rough guide to a shift, since a hole makes its atom's basin swell, and the border between two atoms of one element moves easily. So a species' gain of Bader electrons overstates what the hole draws from the slab, most of all where its atom is bonded to the surface. A bond here is a distance within about 0.4 Å of the sum of two covalent radii.", "scale": "The calculation gives only differences, so each functional is made to match one measured line of each element, which no shift depends on: N 1s at 405.52 eV in NH3 gas (as given by Jana and Herbert, 2023); O 1s at 539.9 eV in H2O gas (as given by Ozaki et al., 2016); Si 2p3/2 at 107.1 eV in SiH4 gas (our estimate from the 107.3 eV that Ozaki et al., 2016 give for Si 2p, which we take for the doublet's centre).", "known_errors": "Our lab check was on OH, water and small molecules on oxides, half of them on TiO₂. r²SCAN missed 14 measured shifts between two lines of one element in one sample by 0.30 eV on average, or 11% of their mean size (HSE06 by 0.31 eV and PBEsol by 0.29 eV), and by 1.1 at most, and had the right sign in 14 of the 14 of 0.2 eV or more. It missed 4 distances between lines of unlike elements by 0.34 eV on average, or 0.16% (HSE06 by 0.26 eV and PBEsol by 0.53 eV), and by 0.5 at most. That met our own marks. It had no case like this one, with such a species on this sort of substrate, so these values' errors may be larger. On the molecules by which we chose the PAW files, r²SCAN's shifts differed on average from those of all-electron PySCF, whose whole core relaxes, by 0.04 eV for N (1%; 8 molecules; 0.02 eV in the final-state part alone), 0.03 eV for O (2%; 8 molecules; 0.05 eV in the final-state part alone) and 0.18 eV for Si (7%; 6 molecules; 0.11 eV in the final-state part alone). In tests on a few insulators and semiconductors, a line moved by 0.03 eV on average and 0.16 at most with the holes twice as far apart, at the same coverage (21 holes, in PBEsol); by 0.03 eV on average and 0.10 at most with a thicker slab (9 holes, in PBEsol); by 0.01 eV on average and 0.08 at most with a finer k-mesh (15 holes, in PBEsol); by 0.03 eV on average and 0.13 at most with a cutoff of 600 eV and exact projectors (9 holes, in r²SCAN). Between our thin slabs of one compound, the distance of the substrate's own lines from each other varies by up to about 0.4 eV (0.7 in SrTiO₃). No shift of a surface species from a free molecule was checked against measurements, and such a one also has the error of the face's vacuum level. The lines are for this coverage, and include the field of the species in the other cells. In three PBEsol tests outside metals, a quarter of the coverage moved a line by 0.14 to 0.37 eV, or 14 to 27% of the species' change to the vacuum level. A line also depends on its structure: bonds 0.02 Å shorter moved one molecule's Hf 4f by 0.22 eV.", "substrate": {"about": "Its own lines are of a hole on one atom near the clean slab's middle, which is only 5 Å under its outermost atoms, moved by their initial-state shifts to the mean of that element's atoms there.", "binding_energy_eV": {"Si 2p3/2": {"r²SCAN": 108.86, "HSE06": 108.91, "PBEsol": 108.59}, "O 1s": {"r²SCAN": 538.2, "HSE06": 538.17, "PBEsol": 538.16}}, "standard_deviation_of_those_atoms'_levels_in_r²SCAN_eV": {"Si": 0.18, "O": 0.16}, "electronic_permittivity_in_the_slab's_middle_in_r²SCAN": 2.3, "change_of_the_vacuum_level_from_the_clean_face's_in_r²SCAN_eV": -0.03}, "lines": [{"line": "N 1s", "atom": "N1", "which_is": "N in NH2, bonded to 2 H, and to O of the surface", "atoms_like_it_with_itself": 1, "bond_lengths_ang": {"H": [1.02, 1.02], "surface O": [1.46]}, "hydrogen_bonds": ["accepted from O, 2.23 Å from the H"], "height_over_the_clean_face's_outermost_heavy_atom_ang": 0.1, "binding_energy_eV": {"r²SCAN": 407.05, "HSE06": 407.14, "PBEsol": 407.01}, "shifts": [{"from": "free NH3's N bonded to 3 H", "eV": {"r²SCAN": 1.53, "HSE06": 1.62, "PBEsol": 1.49}, "initial-state_part_in_r²SCAN_eV": 3.05, "final-state_part_in_r²SCAN_eV": -1.52}], "in_r²SCAN": {"bader_charge_without_and_with_the_hole_e": [-0.62, -0.78], "species'_gain_of_bader_electrons_with_the_hole": 0.53, "correction_for_the_hole's_images_already_included_eV": 2.35}}, {"line": "O 1s", "atom": "O2", "which_is": "surface O bonded to Si, and to N of the species", "atoms_like_it_with_itself": 1, "bond_lengths_ang": {"Si": [1.64], "species N": [1.46]}, "height_over_the_clean_face's_outermost_heavy_atom_ang": -0.4, "binding_energy_eV": {"r²SCAN": 538.96, "HSE06": 538.97, "PBEsol": 539.04}, "shifts": [{"from": "the substrate's own line", "eV": {"r²SCAN": 0.75, "HSE06": 0.8, "PBEsol": 0.88}, "initial-state_part_in_r²SCAN_eV": 0.57, "final-state_part_in_r²SCAN_eV": 0.18}], "in_r²SCAN": {"bader_charge_without_and_with_the_hole_e": [-1.01, -0.55], "correction_for_the_hole's_images_already_included_eV": 2.29}}], "agreement_of_the_functionals": {"shifts_whose_sign_they_agree_on": 2, "shifts_whose_sign_they_disagree_on": 0, "their_mean_span": "0.13 eV, or 11% of the shifts' mean size"}, "clean_face's_top_atoms'_binding_energies_in_r²SCAN_eV": ["O bonded to H and Si, 0.0 Å deep: 537.80", "O bonded to H and Si, 0.4 Å deep: 538.92", "O bonded to 2 Si, 2.8 Å deep: 538.15"], "structure": {"about": "In Å, with z along the outward normal. The atoms with lines are numbered, and the rest of the species and the slab's nearest atoms follow.", "cell_ang": [[12.048, 0.0, 0.0], [-0.184, 12.041, 0.0], [0.0, 0.0, 22.0]], "atoms": ["N1 0.00 0.00 0.00", "O2 0.03 -1.36 -0.53", "H 0.90 0.06 0.47", "H -0.69 -0.05 0.75", "Si -0.93 -1.50 -1.84", "H 0.10 2.09 -0.76", "O -0.67 -3.03 -2.38", "O -0.52 -0.38 -2.92", "O -2.47 -1.24 -1.47", "O -0.12 2.99 -0.49", "H -2.02 2.76 -0.31", "O -3.94 0.55 -0.12", "H -3.72 1.50 -0.24"]}, "run_times": ["the ground state of a slab in VASP, in PBEsol and then r²SCAN and then HSE06, with its answer to a field (103 atoms): 725 s on 16 vCPUs (Intel Xeon).", "a core hole of a slab in VASP, in PBEsol and then r²SCAN and then HSE06, 2 runs (103 atoms): 458 to 534 s each on 16 vCPUs (Intel Xeon)."]}